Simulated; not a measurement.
{"formula": "Co2TiSn", "space_group": "Fm-3m", "property": "a calculation that gave no result", "of": "relaxed structure and ground state", "method": {"name": "MS2", "program": "VASP 6.6.1", "in_general": "The crystal is relaxed with density functional theory in VASP, a plane-wave PAW code, using MS2, a meta-GGA functional, with spin. DFT starts from a learned potential's guess (PET-MAD or PET-OMat) where that lies near the starting structure, and from the starting structure too where the guess goes far. A few collinear magnetic orders are tried wherever a moment survives, and the relaxation keeps the starting symmetry unless such an order lowers it. All this is at 0 K, for perfectly ordered crystals, without zero-point energy, spin–orbit coupling, a Hubbard U or long-range dispersion forces. VASP gives the energies, forces and stresses, and our own optimiser moves the atoms and the cell, with the stress corrected for the finite cutoff. In our tests, runs on one structure settled in states up to 0.17 eV per atom apart, and volumes were up to 8% too small."}, "notes": ["Its times may leave out other runs that it had begun."], "structure": {"relaxed_in": null, "starting_structure": "a measured one from the Crystallography Open Database", "before_relaxation": {"space_group": "Fm-3m", "cell": {"a": 6.076}, "sites": [["Co", "8c", 0.25, 0.25, 0.25], ["Ti", "4a", 0, 0, 0], ["Sn", "4b", 0.5, 0.5, 0.5]]}}, "notes_on_the_results": {"notes": ["It was stopped before it finished."]}, "run_times": {"this_calculation": ["VASP, MS2 single point (4 atoms, 5×5×5 k-mesh, spin-polarised, light settings): 2.7 min on 4 vCPUs (Intel Xeon).", "The learned potential PET-OMat, finite-difference Hessian to precondition DFT's relaxation (4 atoms): 9 s on 4 vCPUs (AMD EPYC).", "VASP, MS2 relaxation, unfinished (4 atoms, 7×7×7 k-mesh, spin-polarised): 6.0 h on 16 vCPUs (AMD EPYC).", "Together these used 96 vCPU-hours."]}}